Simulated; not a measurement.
{"formula": "Ba2AgAuBi2", "space_group": "P-6m2", "property": "Bader charges", "method": {"name": "r²SCAN+rVV10, with Bader's analysis of the density", "program": "our DFT code", "known_error": "In our tests on over 100 crystals, our DFT code's and VASP's mean charges of an element differed by 0.01 e in the median, and by about 0.3 e at most, in perchlorates, where our DFT code's match a calculation with all the electrons."}, "notes": ["Sites are numbered by element in the order of the structure's list, and are given only where an element's atoms differ by 0.05 e or more.", "A Bader charge is not an oxidation state: in a salt it's usually smaller, and in an alloy it also counts how the atoms share the space.", "Our own script averages the atoms' charges, and gives any maximum of the density on a bond between two like atoms of a non-metal or metalloid to those atoms.", "Electrons between the atoms, as in an electride, count as an atom's unless the density has a maximum there.", "The values leave out spin–orbit coupling."], "structure": {"cell": {"a": 4.927, "c": 9.259}, "sites": [["Ba", "2g", 0, 0, 0.2513], ["Ag", "1c", "1/3", "2/3", 0], ["Au", "1f", "2/3", "1/3", 0.5], ["Bi", "1d", "1/3", "2/3", 0.5], ["Bi", "1e", "2/3", "1/3", 0]], "relaxed_in": "r²SCAN+rVV10", "starting_structure": "a calculated one from the Open Quantum Materials Database"}, "values": {"mean_charges_e": {"Ba": 1.33, "Ag": -0.37, "Au": -0.81, "Bi": -0.74}, "charges_of_unlike_sites_e": {"Bi1": -0.55, "Bi2": -0.93}, "mean_basin_volumes_Å3": {"Ba": 28.6, "Ag": 27.5, "Au": 31.6, "Bi": 39.2}}, "ground_state": {"method": "r²SCAN+rVV10", "program": "our DFT code", "energy_above_hull_meV_per_atom": 1, "magnetic_order": "none"}, "notes_on_the_results": {"notes": ["The remaining notes are on the crystal's structure and ground state.", "The crystal's relaxation began in space group P3m1 with 6 atoms in the primitive cell, and ended within 0.03 Å of the higher symmetry of space group P-6m2."]}, "run_times": {"this_property": ["Our DFT code, r²SCAN+rVV10 single point with Bader charges (6 atoms, 576 k-points): 28 s on 4 vCPUs (AMD EPYC)."]}}